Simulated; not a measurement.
{"formula": "Li7NbO6", "space_group": "R3", "property": "point defect", "of": {"defect": "O vacancy", "site_is_one_of": [["O", "9b", 0.0486, 0.6771, 0.095], ["O", "9b", 0.0549, 0.3531, 0.932]]}, "method": {"name": "DD-RSH-CAM supercell at one k-point, with the atoms held where r²SCAN left them after a search in PBEsol, and corrected for its size", "program": "VASP 6.6.1, with our DFT code for the band gap and the permittivities, and pydefect 0.10.1 for the correction", "known_error": "Seven anion vacancies' levels were 0.2 eV from measured ones on average."}, "notes": ["Charges from +2 to −2 were calculated, in a supercell of 84 atoms whose images lie 9.7 Å apart. There, at one mean-value k-point, away from Γ, VASP relaxed twelve defect structures with PBEsol, and then, with r²SCAN, the best at each charge that the defect held. A relaxation stops, often at its first step in the second functional, once it is predicted to gain under 4 meV more in the first or 8 meV in the second, and that gain is counted. One that runs out of steps may have up to 50 meV left. The size correction (after Kumagai and Oba) uses a static permittivity of 12.5 to 15.8 by axis.", "The remaining notes are on the crystal's structure and ground state.", "In a wide-gap oxide of Ti, V, Nb, Ta, Mo or W, the gap in r²SCAN is typically 0 to 15% below the measured edge of absorption, by our tests."], "caution": "Some of these results are doubtful; see the notes after them.", "structure": {"cell": {"a": 5.516, "c": 14.576}, "sites": [["Li", "3a", 0, 0, 0], ["Li", "9b", 0.0065, 0.3886, 0.4619], ["Li", "9b", 0.0151, 0.7278, 0.5645], ["Nb", "3a", 0, 0, 0.3477], ["O", "9b", 0.0486, 0.6771, 0.095], ["O", "9b", 0.0549, 0.3531, 0.932]], "relaxed_in": "r²SCAN", "starting_structure": "a calculated one from the Materials Project"}, "values": {"host_band_gap_eV": 7.27, "transition_levels": [{"charges": "+2/+1", "above_valence_band_eV": 4.63, "below_conduction_band_eV": 2.64}, {"charges": "+1/0", "above_valence_band_eV": 5.36, "below_conduction_band_eV": 1.91}, {"charges": "0/-1", "above_valence_band_eV": 5.7, "below_conduction_band_eV": 1.57}]}, "ground_state": {"method": "r²SCAN", "program": "our DFT code", "energy_above_hull_meV_per_atom": 39, "magnetic_order": "none"}, "notes_on_the_results": {"notes": ["The perfect crystal gains by a distortion that a defect or a carrier set off in another calculation, so it is probably unstable at 0 K, and these numbers are for the undistorted form.", "VASP then ran DD-RSH-CAM on five of the defect's structures and on the perfect cell, with the atoms held. Those are the states that were stable in r²SCAN or might become so, and the hybrid hasn't tested any other charge. The valence-band top is the perfect cell's highest level, moved by r²SCAN's step from its k-point to the true top, and the gap of 7.3 eV is DD-RSH-CAM's by our DFT code. DD-RSH-CAM's share of exact exchange falls from 100% at short range to 30% at long range, which is the inverse of the crystal's electronic permittivity, and is half way between at 0.4 Å. Where a band edge is made of d levels whose shell isn't full, DD-RSH-CAM's gap can be far too wide: by 1 to 3 eV in the monoxides from MnO to NiO (Liu et al., 2020, J. Phys.: Condens. Matter 32, 015502). In our tests it is 0.7 eV too wide in TiO₂, whose shell is empty, and in LiCoO₂, whose cobalt has no moment, it is 6.5 eV where HSE06 gives 4.2.", "As the Fermi level rises through the gap, the defect's charge goes from +2 to +1, then 0, then −1. (+2/+1) lies 4.63 eV above the valence-band top and 2.64 eV below the conduction-band bottom. (+1/0) lies 5.36 eV above the valence-band top and 1.91 eV below the conduction-band bottom. (0/−1) lies 5.70 eV above the valence-band top and 1.57 eV below the conduction-band bottom.", "Counting from the valence-band top, the study from r²SCAN's energies, in HSE06's gap of 5.4 eV, has (+2/+1) at 3.24 eV; (+1/0) at 4.10 eV; (0/−1) at 4.71 eV. That puts (+2/+1) 2.12 eV, (+1/0) 1.26 eV and (0/−1) 0.65 eV below HSE06's conduction-band bottom.", "At a charge of +2, its 4 nearest Li (at first 1.86 to 2.00 Å away) move by 0.2 to 0.9 Å outwards, and its nearest Nb (at first 1.98 Å away) moves about 0.3 Å outwards. At a charge of +1, with one unpaired electron and 45% of the atoms' spin on one Nb, its 4 nearest Li (at first 1.86 to 2.00 Å away) move by up to 0.8 Å outwards, and its nearest Nb (at first 1.98 Å away) moves about 0.15 Å outwards. At a charge of 0, its 4 nearest Li (at first 1.86 to 2.00 Å away) move about 0.05 Å outwards, and its nearest Nb (at first 1.98 Å away) moves about 0.05 Å outwards. At a charge of −1, with one unpaired electron and 83% of the atoms' spin on one Nb, its 4 nearest Li (at first 1.86 to 2.00 Å away) move about 0.05 Å outwards, and its nearest Nb (at first 1.98 Å away) moves about 0.05 Å inwards.", "At a charge of +2, DD-RSH-CAM leaves a force of 1.0 eV/Å, net of any in the perfect cell, on an atom, so that state might gain up to some tenths of an eV by relaxing.", "It didn't settle on every site, so a lower one may have been missed.", "In the study in r²SCAN, the last electron at a charge of −1 is bound hardly more deeply, if at all, than one that traps itself in the perfect crystal, which gains 0.83 eV with its self-interaction avoided. So it may belong or pass to the host, and that charge may not be stable."]}, "run_times": {"this_property": ["Our DFT code, r²SCAN DFPT permittivity and Born charges with their ground state (14 atoms, 4×4×4 k-mesh, further k-points of its own for the field's response): 9 s on 16 vCPUs (AMD EPYC).", "Our DFT code, RPA@r²SCAN dielectric matrix at one q-point with its ground state (14 atoms, 4 k-points, 1,149 empty bands, 150 eV screening cutoff): 10 s on 16 vCPUs (AMD EPYC).", "Our DFT code, DD-RSH-CAM single point (14 atoms, 50 k-points): 24 s on 16 vCPUs (AMD EPYC).", "Our DFT code, DD-RSH-CAM's screened stand-in single point with band energies (14 atoms, 50 k-points, bands at 4 k-points): 39 s on 16 vCPUs (AMD EPYC).", "Our DFT code, r²SCAN single point (14 atoms, 4×4×4 k-mesh): 5 s on 4 vCPUs (Intel Xeon Platinum 8124M).", "Our DFT code, HSE06 single point with band energies (14 atoms, 50 k-points, bands at 4 k-points): 50 s on 16 vCPUs (Intel Xeon).", "Our DFT code, r²SCAN single point with band energies (14 atoms, 196 k-points, bands at 4 k-points): 6 s on 4 vCPUs (AMD EPYC 9R45).", "Our DFT code, r²SCAN DFPT Γ-point phonons, permittivity and Born charges with their ground state (14 atoms, 4×4×4 k-mesh, further k-points of its own for the field's response): 20 s on 16 vCPUs (AMD EPYC).", "pydefect, finite-size charge corrections, 17 runs: 2 to 3 s each on 4 vCPUs, summing to 37 s.", "Its runs, timed or not, include those on the perfect crystal, and the semilocal search for the defect's structures."]}}